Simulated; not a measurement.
{"formula": "WMoS4", "space_group": "P-6m2", "property": "point defect", "of": {"defect": "Mo vacancy"}, "method": {"name": "r²SCAN+rVV10 supercell at one k-point, searched from several starting structures in PBEsol, corrected for its size, and set against HSE06's band edges", "program": "VASP 6.6.1, with our DFT code for the band edges and the permittivity, and pydefect 0.10.1 for the correction", "known_error": "This sort of defect wasn't checked systematically, but donors' levels deeper than 0.1 eV were 0.4 eV from measured ones on average, and anion vacancies' 0.6 eV; formation energies were 0.5 eV off for Schottky and Frenkel pairs, nearly all in halides, and a like calculation of neutral oxygen vacancies was 0.8 eV off."}, "notes": ["Charges from +2 to −4 were calculated, in a supercell of 54 atoms whose images lie 9.5 Å apart. There, at one mean-value k-point, away from Γ, VASP relaxed 49 defect structures with PBEsol, and then, with r²SCAN+rVV10, the best at each charge that the defect held. A relaxation stops, often at its first step in the second functional, once it is predicted to gain under 4 meV more in the first or 8 meV in the second, and that gain is counted. One that runs out of steps may have up to 50 meV left. The size correction (after Kumagai and Oba) uses a static permittivity of 5.6 to 14.1 by axis.", "At a charge of −2 or above, the vacancy's holes can bond the anions around it in many ways. So further starting structures brought those anions together, or moved one towards the empty site. The most promising new structures, if any, were also relaxed in r²SCAN+rVV10, and count where it finds them clearly lower. A still lower one isn't ruled out."], "caution": "Some of these results are doubtful; see the notes after them.", "structure": {"cell": {"a": 3.171, "c": 12.464}, "sites": [["W", "1a", 0, 0, 0], ["Mo", "1d", "1/3", "2/3", 0.5], ["S", "2g", 0, 0, 0.3751], ["S", "2h", "1/3", "2/3", 0.1253]], "relaxed_in": "r²SCAN+rVV10", "starting_structure": "a calculated one from the Alexandria database"}, "values": {"host_band_gap_eV": 1.37, "stable_charges": null, "transition_levels": [{"charges": "0/-1", "above_valence_band_eV": null, "below_conduction_band_eV": null}, {"charges": "-1/-2", "above_valence_band_eV": null, "below_conduction_band_eV": null}], "formation_energy_with_fermi_level_at_valence_band_top_eV": {"+1": 4.87, "0": null, "-1": null, "-2": 5.7, "-3": 7.19, "-4": 8.99}, "formation_energy_with_fermi_level_in_mid_gap_eV": null, "growth_for_these_energies": {"favours_the_defect": "most", "chemical_potentials_from_elements_at_0_K_eV": {"Mo": -2.97}, "in_equilibrium_with": ["elemental S", "solid WS₂ from the Materials Project"]}, "opposite_growth": {"chemical_potentials_from_elements_at_0_K_eV": {"Mo": -0.23}, "in_equilibrium_with": ["elemental W", "solid MoS₂ from the Materials Project"], "adds_to_formation_energy_eV": 2.75}, "unpaired_electrons": {"0": 0, "-1": 1, "-2": 2}}, "ground_state": {"method": "r²SCAN+rVV10", "program": "our DFT code", "energy_above_hull_meV_per_atom": 0, "magnetic_order": "none"}, "notes_on_the_results": {"notes": ["Aligned by the mean electrostatic potential, HSE06's valence-band top lies 0.25 eV below r²SCAN+rVV10's, and its conduction-band bottom 0.09 eV above r²SCAN+rVV10's, whose gap is 1.02 eV with the supercell's settings. These values leave out spin–orbit coupling, which narrows the ground state's gap by 0.02 eV. Unless it is said below, a deep level stays put while those edges move, so its depth changes by that edge's shift.", "It isn't clear whether one of its orbitals shifts with a band edge from r²SCAN to HSE06, which leaves its donor level and its acceptor level unsettled.", "At a charge of −2, with two unpaired electrons and 55% of the atoms' spin on three Mo, its 6 nearest S (at first 2.40 Å away) move about 0.05 Å outwards. At a charge of −1, with one unpaired electron and 66% of the atoms' spin on four Mo, its 6 nearest S (at first 2.40 Å away) move by up to 0.1 Å outwards and 0.7 Å inwards, and two S have formed a bond of 2.08 Å. At a charge of 0, its 6 nearest S (at first 2.40 Å away) move by up to 0.6 Å inwards, and two S have formed a bond of 2.09 Å.", "The following capture's numbers are only for information, and aren't settled, since the energy of one of its two charges isn't. At a charge of −2 the defect can capture a hole from the valence-band top, which frees 0.81 eV. Its luminescence isn't settled, since with the atoms held the charge of −1 came out below its relaxed state, so these numbers are only for information. The relaxation is −0.07 eV within the cell, and −0.04 eV with the correction for its size, which would put the emission's peak at 0.86 eV.", "At a charge of −1 the search missed a lower structure, that of the next charge, so its energy and levels aren't settled. That charge may be the lowest in mid-gap, so the energy there isn't settled.", "These numbers aren't settled, and are only for information. The charges that came out stable are 0, −1 and −2. With the Fermi level at the valence-band top, the formation energy came out at 4.45 eV at a charge of 0 and 4.89 eV at −1. Counted from the valence-band top, the runs put the level (0/−1) at 0.44 eV and the level (−1/−2) at 0.81 eV. In mid-gap the formation energy came out at 4.20 eV.", "With the Fermi level at the valence-band top, the formation energy is 6.48 eV at a charge of +2. By these runs that charge is never stable, and in a larger cell the defect may not keep it.", "At a charge of +1, where it isn't stable, the last carriers may be the band's own, which only so small a cell holds near the defect. The size correction reaches 3.2 eV, so the energy at a charge of −3 and −4 is less sure. Each charge's spin was chosen at a k-point that splits degenerate levels, and in PBEsol unless another came close there, so a higher one may be the true one.", "The remaining notes are on the crystal's structure and ground state.", "The crystal's relaxation began in space group P3m1 with 6 atoms in the primitive cell, and ended within 0.03 Å of the higher symmetry of space group P-6m2.", "At its size, the gap in r²SCAN+rVV10 is typically 20 to 40% too narrow, by our tests, and can be under half the real one."]}, "run_times": {"this_property": ["Our DFT code, r²SCAN single point, 2 runs (6 atoms): 5 s (98 k-points) and 8 s (432 k-points) on 4 vCPUs (AMD EPYC).", "Our DFT code, r²SCAN single point with band energies, 3 runs (6 atoms, 225 k-points): from 5 s (bands at 17 k-points) to 13 s (bands at 179 k-points) on 4 vCPUs (AMD EPYC), summing to 24 s.", "Our DFT code, HSE06 single point with band energies (6 atoms, 225 k-points, bands at 1 k-point): 37 s on 16 vCPUs (AMD EPYC).", "Our DFT code, HSE06 single point (6 atoms, 225 k-points): 27 s on 16 vCPUs (AMD EPYC).", "Our DFT code, r²SCAN DFPT Γ-point phonons, permittivity and Born charges with their ground state (6 atoms, 225 k-points, 4,704-point non-uniform k-mesh for the field's response in a reduced basis): 7.6 min on 16 vCPUs (AMD EPYC).", "pydefect, finite-size charge corrections, 49 runs: 2 to 4 s each on 4 vCPUs (AMD EPYC), summing to 2.2 min.", "Its runs, timed or not, include those on the perfect crystal, and any on an element, but not those behind its hull of competing phases."]}}